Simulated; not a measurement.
{"formula": "Ti4PN2S", "space_group": "P-6m2", "property": "Bader charges", "method": {"name": "r²SCAN, with Bader's analysis of the density", "program": "our DFT code", "known_error": "In our tests on over 100 crystals, our DFT code's and VASP's mean charges of an element differed by 0.01 e in the median, and by about 0.3 e at most, in perchlorates, where our DFT code's match a calculation with all the electrons."}, "notes": ["A Bader charge is not an oxidation state: in a salt it's usually smaller, and in an alloy it also counts how the atoms share the space.", "Our own script averages the atoms' charges, and gives any maximum of the density on a bond between two like atoms of a non-metal or metalloid to those atoms.", "Electrons between the atoms, as in an electride, count as an atom's unless the density has a maximum there."], "structure": {"cell": {"a": 3.172, "c": 11.136}, "sites": [["Ti", "2g", 0, 0, 0.3471], ["Ti", "2h", "1/3", "2/3", 0.153], ["P", "1a", 0, 0, 0], ["N", "2i", "2/3", "1/3", 0.2516], ["S", "1d", "1/3", "2/3", 0.5]], "relaxed_in": "r²SCAN", "starting_structure": "a calculated one from the Open Quantum Materials Database"}, "values": {"mean_charges_e": {"Ti": 1.62, "P": -1.37, "N": -1.88, "S": -1.33}, "mean_basin_volumes_Å3": {"Ti": 8.7, "P": 19.4, "N": 11.9, "S": 18.9}}, "ground_state": {"method": "r²SCAN", "program": "our DFT code", "energy_above_hull_meV_per_atom": 50, "magnetic_order": "none"}, "run_times": {"this_property": ["Our DFT code, r²SCAN single point with Bader charges (8 atoms, 1,280 k-points): 24 s on 4 vCPUs (AMD EPYC)."]}}